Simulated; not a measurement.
{"formula": "Rb2AgNbSe4", "space_group": "Fddd", "property": "band gap", "method": {"name": "HSE06, without phonons or spin–orbit coupling, but for the values that name the coupling", "program": "dft", "known_error": "In our tests on nine compounds of Cu with an early transition metal, HSE06 was usually too wide, by 0.3 eV on average, and in two such oxides of Ag it was within 0.25."}, "notes": ["HSE06's band edges were sought on its k-mesh, at points where the ground state's bands lie at or near their edges, and where its own levels pointed to a narrower gap. So a place that symmetry doesn't fix is usually taken from those bands, and is only rough.", "Coordinates of k are in the reciprocal axes of the conventional cell."], "values": {"band_gap_eV": 2.6, "gap_type": "indirect", "valence_top_at": "near k = (0.49, 0, 0)", "conduction_bottom_at": "near k = (0, 0, 0.67)", "least_direct_gap_eV": 2.65, "least_direct_gap_at": "near k = (0.49, 0, 0)", "band_gap_with_spin_orbit_eV": 2.59}, "structure": {"origin_choice": 2, "cell": {"a": 6.072, "b": 13.82, "c": 24.089}, "sites": [["Rb", "16g", 0.125, 0.125, 0.4435], ["Ag", "8a", 0.125, 0.125, 0.125], ["Nb", "8b", 0.125, 0.125, 0.625], ["Se", "32h", 0.0959, 0.2712, 0.9338]], "relaxed_in": "r²SCAN+rVV10", "starting_structure": "a measured one from the Crystallography Open Database"}, "ground_state": {"method": "r²SCAN+rVV10", "program": "dft", "energy_above_hull_meV_per_atom": 0, "band_gap_eV": 2.05, "magnetic_order": "none"}, "notes_on_the_results": {"notes": ["The gap with spin–orbit coupling is HSE06's, less the 0.01 eV that the coupling takes from the gap in r²SCAN on this structure."]}, "run_times": {"this_property": ["HSE06 single point with band energies (16 atoms, 24 k-points, bands at 2 k-points): 23 s on 32 vCPUs (AMD EPYC).", "r²SCAN single point, 2 runs (16 atoms): 16 s (20 k-points) and 37 s (80 k-points) on 4 vCPUs (AMD EPYC).", "r²SCAN single point with band energies, 3 runs (16 atoms, 20 k-points): from 12 s (bands at 39 k-points) to 17 s (bands at 40 k-points) on 16 vCPUs (AMD EPYC), summing to 44 s.", "r²SCAN+SOC single point with band energies (16 atoms, 20 k-points, with a search for the band edges over many further k-points): 41 s on 16 vCPUs (AMD EPYC).", "Together these used 38 vCPU-minutes.", "Of these, the runs added for a study of the band edges with spin–orbit coupling (methods run: r²SCAN, r²SCAN+SOC) used 26 vCPU-minutes.", "A calculation may also rest on runs that weren't added for it."]}}